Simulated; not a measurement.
{"formula": "Ti6Pd5Sb", "space_group": "Cmmm", "property": "magnetic ordering temperature, exchange couplings and magnons", "method": {"name": "r²SCAN linear response, with a classical Monte Carlo", "program": "The DFT code and UppASD 6.0.2"}, "notes": ["The spins are turned slightly, with all the electrons free to relax, and the energy is mapped on E = −Σ J e·e over pairs of unit vectors, so a positive J favours parallel spins.", "The Curie–Weiss temperature is much rougher than an ordering temperature, and can have the wrong sign where couplings compete.", "A coupling's neighbours are the number of such pairs that an atom of its first site has, on average.", "An element's sites are numbered as they come in the structure.", "The values leave out spin–orbit coupling.", "The remaining notes are on the crystal's structure and ground state.", "r²SCAN can give a metal moments that are too large, or that the real one lacks, and can choose the wrong order."], "caution": "Some of these results are doubtful; see the notes after them.", "values": {"neel_temperature_K": 149, "mean_field_temperature_K": 307, "curie_weiss_temperature_K": 255, "model_keeps_the_order": true, "magnon_bandwidth_meV": 483, "mean_spins_with_what_they_induce_μB": {"Ti1": 0.92, "Ti2": 0.92}, "chief_couplings": [{"pair": "Ti2–Ti2", "distance_Å": 2.79, "neighbours": 2, "spins": "parallel", "J_meV": 28.3}, {"pair": "Ti2–Ti2", "distance_Å": 3.89, "neighbours": 1, "spins": "opposed", "J_meV": -3.3}, {"pair": "Ti2–Ti2", "distance_Å": 4.0, "neighbours": 2, "spins": "parallel", "J_meV": -5.9}, {"pair": "Ti2–Ti2", "distance_Å": 4.12, "neighbours": 1, "spins": "parallel", "J_meV": -3.4}, {"pair": "Ti2–Ti2", "distance_Å": 4.92, "neighbours": 2, "spins": "opposed", "J_meV": -2.7}, {"pair": "Ti1–Ti2", "distance_Å": 2.87, "neighbours": 4, "spins": "parallel", "J_meV": 23.6}, {"pair": "Ti1–Ti2", "distance_Å": 4.01, "neighbours": 2, "spins": "parallel", "J_meV": -4.9}, {"pair": "Ti1–Ti2", "distance_Å": 5.67, "neighbours": 4, "spins": "parallel", "J_meV": -5.6}, {"pair": "Ti1–Ti1", "distance_Å": 3.71, "neighbours": 1, "spins": "opposed", "J_meV": -4.7}, {"pair": "Ti1–Ti1", "distance_Å": 4.0, "neighbours": 2, "spins": "parallel", "J_meV": -5.3}]}, "structure": {"cell": {"a": 4.003, "b": 12.143, "c": 7.935}, "sites": [["Ti", "4k", 0, 0, 0.2339], ["Ti", "8n", 0, 0.3303, 0.2449], ["Pd", "2b", 0.5, 0, 0], ["Pd", "4i", 0, 0.1676, 0], ["Pd", "4j", 0, 0.1685, 0.5], ["Sb", "2c", 0.5, 0, 0.5]], "relaxed_in": "r²SCAN", "starting_structure": "a calculated one from the Alexandria database"}, "ground_state": {"method": "r²SCAN", "program": "dft", "energy_above_hull_meV_per_atom": 54, "magnetic_order": "antiferromagnetic"}, "notes_on_the_results": {"notes": ["In this calculation it is a metal.", "All of one atom's couplings add up to: Ti1 +72.3, Ti2 +82.6 meV. In such a sum each counts as positive where it favours this order. The model fades them out between 12 and 24 Å, and each sum is of the faded ones, though the chief couplings are given whole. In the model, parallel spins lie 6.7 meV per spin above this order, with the structure held.", "In the model this order is stable against every small turn, so no spiral, canting or other order lies lower.", "Moments this small change their size as they turn, which the model leaves out, so the temperatures may be wrong by a factor of two or more. Couplings that oppose this order cancel 45% of those that favour it. The Monte Carlo's figure is sensitive to errors in that share.", "The magnons are from linear spin-wave theory without anisotropy, and long waves travel at 7.4 km/s in the fastest direction. The long waves' speed in the slowest direction couldn't be settled. But the long waves depend too much on distant couplings for that to be given as a value. The higher magnons would be broadened by the electrons' spin flips. The model holds these small moments at a fixed size, so its magnons may be far off.", "The response is on a k-mesh of 576 points, with a smearing of 0.1 eV.", "A metal's distant couplings converge slowly. In our test on 142 metals of up to 16 atoms, by the force theorem, a k-mesh 1.5 times as fine, with the couplings faded out by 36 Å, changed the mean-field temperature by a median 1%. It changed those stiffnesses and magnon speeds that we would give as values by a median 3%, and one in ten by over 14%, and it reversed the order's stability against small turns in 9 of the metals."]}, "run_times": {"this_property": ["r²SCAN single point (12 atoms, 96 k-points, spin-polarised, light settings): 25 s on 4 vCPUs (AMD EPYC).", "r²SCAN single point with exchange couplings (12 atoms, 576 k-points, spin-polarised): 34 min on 16 vCPUs (Intel Xeon).", "UppASD, classical Heisenberg Monte Carlo temperature scan with the model's ground state and spin waves (6 spins and 5,388 couplings per cell, supercells of some thousands of spins): 11 min on 4 vCPUs (Intel Xeon).", "Together these used 9.7 vCPU-hours."]}}